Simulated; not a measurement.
{"material": "GaN with Li on 8.33% of the cation sites and Ta on 8.33% of the cation sites, stress-free", "series": ["GaN with 4 Li on cation sites and 4 X on cation sites, in a cell of 48 formula units, stress-free: the element X changes", "GaN with n Li on cation sites and n Ta on cation sites, in a cell of 48 formula units, stress-free: the number n changes"], "method": "Plane-wave PAW DFT in our DFT code, with static nuclei, in a neutral periodic cell of 48 formula units, Ga40Li4Ta4N48. Structures were searched with the learned potential PET-MAD, which also proposed the steps, and relaxed on r²SCAN+rVV10's forces at the k-point (¼, ¼, ¼). Values in r²SCAN, PBEsol and LDA are each relaxed again in that functional, on its own lattice, and HSE06's are single points on the r²SCAN+rVV10 structures. Energies, gaps and charges are taken on four k-points that include Γ, after a search for lower electronic states, which also tries spin in the main method, and in the others if the gap is narrow. A gap is between the last filled and the first empty level there, a defect's included. The smooth cutoff is centred at 570 eV, or 510 eV in HSE06. The cell's size and c/a are free, and it keeps its hexagonal shape. The cations are in one fixed quasi-random arrangement. Coordinations are Hoppe's effective ones, with their weighted bond lengths. The dopants' and vacancies' sites aren't searched again in the reversed state, so it can differ in energy. Uniform reversal is a climbing elastic band on which the columns of atoms along c are held in step. The atoms are otherwise free. A barrier is its top over the starting state. That top wasn't tested for a second unstable direction, so a lower way may lie beside it. The polarisation is half the charge that a reversal moves along c, by Berry phases. Those phases, and the images' and the reversed state's energies, are at (¼, ¼, ¼). The steepest slope is the field along c at which the band's own path would run downhill throughout. Nothing is relaxed in a field, so it only estimates the intrinsic coercive field. Real films switch by nuclei and moving walls, at lower fields. The free path holds no atoms, and its barrier depends on the cell's size. It was searched with PET-MAD, on which its way between the saddles rests. The other methods have only the saddle that is highest in the main one.", "known_errors": ["The checks against measurements give mean differences, for r²SCAN+rVV10 unless another method is named. Our marks were set beforehand. A value's is in brackets, and changes between compositions or stresses have to be within 50% of their size, with 80% going the right way.", "The polarisation, against the remanent one of AlScN, AlBN, AlYN, AlGdN, GaScN and ZnMgO films: 7% off on 15 values (mark 10%); the changes are 37% off; 6 of 6 go the right way. This met our marks.", "The steepest slope of a uniform reversal's energy against its polarisation, in stress-free cells, against alloy films' coercive fields: 4.0 times as large on 9 values (mark 50%). This missed our marks. In clamped AlScN it's 6 times. Films switch by nuclei and moving walls.", "That slope's relative changes, against those of coercive fields: the changes are 39% off; 12 of 14 go the right way. This met our marks.", "Barriers have no measured values. Other dopants weren't checked, nor the effects of vacancies.", "VASP's r²SCAN+rVV10 differs by 1% on 6 barriers (of 228 meV per formula unit on average).", "In undoped crystals, on 24 barriers (of 409 meV per formula unit on average), the differences from the RPA are 3% for r²SCAN+rVV10, 4% for r²SCAN, 8% for PBEsol, 4% for LDA and 2% for HSE06.", "The free path is searched twice, the second time harder, and the lower sound one is kept. ", "Our DFT code warns that the Berry phases' mesh is coarse, but 2×2×4 k-points changed 7 polarisations by 0.2% at most.", "Another quasi-random arrangement of the dopants changed 12 uniform barriers by 4% on average, and 19 meV per formula unit at most."], "starting_state": {"r²SCAN+rVV10": {"a_A": 3.218, "c_A": 5.167, "c_over_a": 1.606, "mean_u": 0.3846, "least_and_most_buckling_of_a_column_A": [0.18, 0.68], "volume_per_cation_site_A3": 23.16, "by_element": {"Ga": {"coordination": 3.8, "bond_A": 1.939, "bader_charge_e": 1.66}, "Li": {"coordination": 3.7, "bond_A": 2.031, "bader_charge_e": 0.88}, "Ta": {"coordination": 4.0, "bond_A": 1.958, "bader_charge_e": 2.52}, "N": {"coordination": 3.9, "bond_A": 1.951, "bader_charge_e": -1.67}}}, "gap_eV": {"r²SCAN+rVV10": 1.39, "HSE06": 2.13}}, "uniform_reversal": {"by the layered hexagonal structure": {"motion": "Each buckled layer flattens, and buckles the other way.", "barrier_meV_per_formula_unit": {"r²SCAN+rVV10": 269.9, "r²SCAN": 278.3, "PBEsol": 254.3, "LDA": 261.1, "HSE06": 273.0}, "polarisation_uC_per_cm2": {"r²SCAN+rVV10": 122.5, "r²SCAN": 122.0, "PBEsol": 122.2, "LDA": 124.6}, "steepest_slope_as_a_field_there_and_back_MV_per_cm": {"r²SCAN+rVV10": [26.5, 26.2], "r²SCAN": [27.1, 26.6], "PBEsol": [25.1, 24.6], "LDA": [25.7, 25.3]}, "reversed_state's_energy_meV_per_formula_unit": {"r²SCAN+rVV10": -6.2, "r²SCAN": -5.9, "PBEsol": -5.4, "LDA": -6.8}, "r²SCAN+rVV10": {"anions'_mean_travel_against_the_cations_A": 1.185, "effective_charge_of_an_anion_over_that_travel_e": -2.99, "images": {"charge_switched_uC_per_cm2": [0.0, 6.4, 16.6, 33.0, 56.8, 87.3, 121.8, 155.5, 186.3, 211.0, 228.0, 238.6, 245.0], "energy_meV_per_formula_unit": [0.0, 14.7, 54.0, 111.4, 180.1, 243.2, 269.9, 244.1, 179.7, 107.3, 48.0, 8.3, -6.2], "largest_force_left_eV_per_A": 0.05}}, "top": {"r²SCAN+rVV10": {"a_A": 3.331, "c_A": 4.671, "c_over_a": 1.402, "mean_u": 0.4987, "least_and_most_buckling_of_a_column_A": [-0.13, 0.22], "volume_per_cation_site_A3": 22.44, "by_element": {"Ga": {"coordination": 3.7, "bond_A": 1.952, "bader_charge_e": 1.69}, "Li": {"coordination": 3.6, "bond_A": 2.037, "bader_charge_e": 0.88}, "Ta": {"coordination": 4.2, "bond_A": 1.973, "bader_charge_e": 2.55}, "N": {"coordination": 3.7, "bond_A": 1.961, "bader_charge_e": -1.7}}}, "gap_eV": {"r²SCAN+rVV10": 1.51, "HSE06": 2.27}}}}, "lowest_free_path_found": {"search": "PET-MAD relaxed 10 paths, towards 1 reversed state. The one that was kept, by its r²SCAN+rVV10 top, began as the route by the layered hexagonal structure, taken by single columns. It has 14 high summits in PET-MAD, of which r²SCAN+rVV10 refined 2.", "barrier_meV_per_formula_unit": {"r²SCAN+rVV10": 83.2, "r²SCAN": 78.4, "PBEsol": 79.1, "LDA": 84.4, "HSE06": 75.3}, "r²SCAN+rVV10": {"barrier_eV_per_cell": 3.99, "barrier_over_the_lowest_uniform_one": 0.31, "columns_at_the_top": {"under a fifth of the way": 8, "on their way": 3, "over four fifths of the way": 13}}, "top": {"r²SCAN+rVV10": {"a_A": 3.228, "c_A": 5.232, "c_over_a": 1.621, "mean_u": 0.5277, "least_and_most_buckling_of_a_column_A": [-0.72, 0.67], "volume_per_cation_site_A3": 23.6, "by_element": {"Ga": {"coordination": 3.8, "bond_A": 1.938, "bader_charge_e": 1.66}, "Li": {"coordination": 3.7, "bond_A": 2.018, "bader_charge_e": 0.88}, "Ta": {"coordination": 4.0, "bond_A": 1.948, "bader_charge_e": 2.53}, "N": {"coordination": 3.8, "bond_A": 1.948, "bader_charge_e": -1.67}}}, "gap_eV": {"r²SCAN+rVV10": 1.49, "HSE06": 2.26}}}, "changes": {"from": "GaN, stress-free", "the barrier to uniform reversal by the layered hexagonal structure, in meV per formula unit": {"r²SCAN+rVV10": -220.3, "r²SCAN": -217.1, "PBEsol": -213.8, "LDA": -225.9, "HSE06": -216.7, "methods_agree_on_the_sign": "yes"}, "the barrier on the lowest free path found, in meV per formula unit": {"r²SCAN+rVV10": -43.0, "r²SCAN": -41.6, "PBEsol": -39.4, "LDA": -42.2, "HSE06": -41.1, "methods_agree_on_the_sign": "yes"}, "the polarisation that reverses by the layered hexagonal structure, in μC/cm²": {"r²SCAN+rVV10": -11.7, "r²SCAN": -11.5, "PBEsol": -11.5, "LDA": -12.0, "methods_agree_on_the_sign": "yes"}}, "r²SCAN+rVV10_structure_at_the_top_by_the_layered_hexagonal_structure": {"cell_A": [[9.994, 0.0, 0.0], [0.0, 11.54, 0.0], [0.0, 0.0, 9.341]], "fractional_positions": {"Ga": "0.0073 0.9961 0.9738; 0.1711 0.2422 0.9725; 0.0021 0.1629 0.2217; 0.1673 0.4099 0.2082; 0.9937 0.9960 0.4697; 0.1643 0.2476 0.4706; 0.0017 0.1647 0.7215; 0.1648 0.4093 0.7346; 0.0012 0.5023 0.9621; 0.1695 0.7556 0.9416; 0.0030 0.6700 0.2216; 0.1706 0.9224 0.2440; 0.9979 0.5007 0.4805; 0.1647 0.7516 0.4987; 0.0003 0.6682 0.7219; 0.1687 0.9240 0.7016; 0.3337 0.9992 0.9745; 0.4942 0.2514 0.9490; 0.3378 0.1642 0.2451; 0.4957 0.4081 0.2080; 0.5057 0.2506 0.4927; 0.3350 0.1599 0.6994; 0.3346 0.5020 0.9606; 0.4955 0.7553 0.9392; 0.4994 0.9258 0.2205; 0.5019 0.7573 0.5014; 0.5027 0.9257 0.7224; 0.8341 0.2485 0.9575; 0.6594 0.1628 0.1967; 0.6670 0.9995 0.4672; 0.8290 0.2432 0.4845; 0.6629 0.1603 0.7423; 0.8367 0.4155 0.7221; 0.6610 0.4993 0.9401; 0.8375 0.7503 0.9628; 0.8307 0.9245 0.1984; 0.6640 0.4985 0.5010; 0.8354 0.7553 0.4811; 0.6729 0.6717 0.7221; 0.8314 0.9233 0.7438", "Li": "0.3372 0.9988 0.4692; 0.5004 0.4120 0.7369; 0.3337 0.6729 0.7100; 0.6631 0.9982 0.9745", "Ta": "0.3296 0.6670 0.2132; 0.3328 0.4980 0.5071; 0.8343 0.4132 0.2210; 0.6670 0.6675 0.2217", "N": "0.0005 0.9993 0.2206; 0.1665 0.2484 0.2259; 0.9963 0.1657 0.4670; 0.1626 0.4184 0.4675; 0.9993 0.0019 0.7220; 0.1651 0.2476 0.7160; 0.0001 0.1667 0.9753; 0.1665 0.4157 0.9708; 0.0032 0.4985 0.2212; 0.1678 0.7516 0.2243; 0.9983 0.6648 0.4620; 0.1594 0.9131 0.4696; 0.0006 0.4997 0.7213; 0.1601 0.7539 0.7176; 0.0047 0.6658 0.9803; 0.1679 0.9140 0.9758; 0.3314 0.0030 0.2084; 0.4996 0.2485 0.2219; 0.3342 0.1767 0.4736; 0.5009 0.4211 0.4610; 0.3332 0.9981 0.7357; 0.5007 0.2442 0.7194; 0.3340 0.1677 0.9705; 0.4983 0.4206 0.9809; 0.3287 0.4980 0.2119; 0.4997 0.7501 0.2231; 0.3354 0.6656 0.4628; 0.5046 0.9129 0.4614; 0.3252 0.4981 0.7096; 0.5104 0.7528 0.7205; 0.3323 0.6671 0.9892; 0.4961 0.9115 0.9804; 0.6686 0.0023 0.2332; 0.8339 0.2493 0.2176; 0.6674 0.1685 0.4669; 0.8311 0.4158 0.4583; 0.6702 0.0005 0.7062; 0.8347 0.2522 0.7248; 0.6661 0.1768 0.9705; 0.8322 0.4209 0.9844; 0.6638 0.4973 0.2228; 0.8335 0.7512 0.2184; 0.6686 0.6638 0.4570; 0.8326 0.9143 0.4679; 0.6780 0.5059 0.7214; 0.8366 0.7516 0.7252; 0.6649 0.6648 0.9858; 0.8410 0.9128 0.9726"}}, "run_times": ["one route's r²SCAN+rVV10 relaxations and elastic bands in our DFT code, with starts and steps from PET-MAD (96 atoms): 927 s on 8 vCPUs (AMD EPYC 9755).", "a search for paths with PET-MAD, and its r²SCAN+rVV10 saddles in our DFT code, 2 runs (96 atoms): 3,356 to 8,048 s each on 16 vCPUs (AMD EPYC 9755).", "r²SCAN+rVV10 single points in our DFT code, with a search for lower electronic states and Bader charges (96 atoms): 1,380 s on 8 vCPUs (AMD EPYC 9755).", "the phases, bands and saddle relaxed again in r²SCAN, in our DFT code, with steps from PET-MAD (96 atoms): 726 s on 8 vCPUs (AMD EPYC 9755).", "r²SCAN single points in our DFT code, with a search for lower electronic states (96 atoms): 438 s on 8 vCPUs (AMD EPYC 9755).", "the phases, bands and saddle relaxed again in PBEsol, in our DFT code, with steps from PET-MAD (96 atoms): 671 s on 8 vCPUs (AMD EPYC 9755).", "PBEsol single points in our DFT code, with a search for lower electronic states (96 atoms): 118 s on 8 vCPUs (AMD EPYC 9755).", "the phases, bands and saddle relaxed again in LDA, in our DFT code, with steps from PET-MAD (96 atoms): 715 s on 8 vCPUs (AMD EPYC 9755).", "LDA single points in our DFT code, with a search for lower electronic states (96 atoms): 116 s on 8 vCPUs (AMD EPYC 9755).", "HSE06 single points in our DFT code, with a search for lower electronic states (96 atoms): 88 s on one H100.", "r²SCAN+rVV10 single points in our DFT code, with a search for lower electronic states and Berry phases (96 atoms): 584 s on 8 vCPUs (AMD EPYC 9755).", "r²SCAN single points in our DFT code, with a search for lower electronic states and Berry phases (96 atoms): 677 s on 8 vCPUs (AMD EPYC 9755).", "PBEsol single points in our DFT code, with a search for lower electronic states and Berry phases (96 atoms): 207 s on 8 vCPUs (AMD EPYC 9755).", "LDA single points in our DFT code, with a search for lower electronic states and Berry phases (96 atoms): 202 s on 8 vCPUs (AMD EPYC 9755)."]}